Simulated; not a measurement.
{"film": "amorphous TiSi₂O₆", "guest": "Ti", "method": "Plane-wave PAW DFT in our DFT code, at Γ, in fixed periodic cells with one added atom of the guest. Many starts were proposed by a learned potential, and r²SCAN found every structure here, with a cutoff of 330 eV, coarse grids and a held total spin. Energies are single points at those structures, with a free spin and the program's search for lower electronic states, in r²SCAN, r²SCAN+rVV10 and PBEsol at 570 eV, and in HSE06 and DD-PBE0 at 510 eV. (The cutoffs are smooth, and the program's warnings quote their upper ends, 10% higher.) Another method may prefer another site, spin or path than r²SCAN's. DD-PBE0 is PBE0 with 1/ε∞ of exact exchange, here 0.37. A full shell with a wide gap was tested for a magnetic state only in r²SCAN. There is no spin–orbit coupling, and no thermal or zero-point term. A cell's highest filled and lowest empty Kohn–Sham levels are given where they lie at the guest, shifted for its images, which can put them outside the gap.", "cells": "The film is modelled by 5 periodic cells, with no surface, which were chosen from 8 for a low energy and a wide gap. They were quenched from the melt, with springs to keep hot anions from pairing: 3 by the learned potential NEP89, under 1 GPa, at a median of about 10 K/ps and 2 by the learned potential PET-MAD-S 1.6 at a median of about 300 K/ps. The learned potential PET-MAD-S 1.6 then annealed each briefly and kept whichever of 210 or more local disturbances lowered it, and r²SCAN+rVV10 relaxed it to zero stress. This record uses 2 of them.", "check_against_measurements": "We found no measured energy of solution or charge level to check these against. Ten ions' bonds in silica, two silicate glasses and As₂Se₃ were a mean of 3.7% from those in X-ray absorption, and mostly too long, which missed our mark of 3%. The measured ions have compensating charges nearby, which these lack, and six are in a glass of another composition.", "known_errors": "Cells scatter by a median 0.14 eV, and in 10 trials another seed's first search moved the stablest energy by a mean of 0.15 eV (each about 6% of a typical one), and at worst by 0.65 eV. In cells four times as large, 9 energies at charge +1 moved by a mean of 0.02 eV (about 1%), 16 at +2 by 0.10 eV (2%), and 10 at higher charges by 0.25 eV (5%), and at worst by 0.53 eV. About a tenth of charged sites have a potential that is centred away from the guest, and can be further off. VASP's r²SCAN, at the same structures, differed from 21 energies of solution by a mean of 0.04 eV (1.5%). A search twice as hard found a site over 0.1 eV lower for 16 of 81 charges, and ended that much higher for 3. Real films have rarer and deeper sites, and other defects, than a few small cells do, and their density may differ.", "film_alone": {"atoms_in_a_cell": {"O": 72, "Si": 24, "Ti": 12}, "density_g_per_cm3": 2.47, "r²SCAN_permittivity_at_Γ_as_a_median_of_three_cells": {"static": 5.7, "optical": 2.7}, "gap_at_Γ_eV": {"r²SCAN": 3.78, "r²SCAN+rVV10": 3.78, "PBEsol": 3.38, "HSE06": 5.08, "DD-PBE0": 7.1}}, "definitions": "An energy of solution is that of moving one atom from its own crystal (hcp Ti, relaxed in each semilocal method on a dense mesh), or from the vacuum, to the lowest site found in a cell. Any electrons go to or from the middle of that method's gap. A real contact sets another Fermi level, and each eV higher adds the charge × 1 eV, so a negative energy needn't mean that the metal dissolves. A charge is the whole cell's, and needn't be the guest's oxidation state. Its images are corrected by Kumagai and Oba's scheme. Charges from 0 to +3 were tried. A learned potential relaxed over 100 starts in a cell, in its voids and its bonds, and at each charge r²SCAN relaxed the lowest few and some others. The guest replaces no atom, so a slow reaction with the film could end lower. A charge has values only if r²SCAN leaves no loose electron, hole or spin in the film in at least half of the cells, though the film's own bonds may take up or give a pair of electrons. A level under 0 or over the gap lies in a band. Two of the film's atoms count as bonded up to 0.33 Å over their covalent radii's sum, unless both are Si, Ge, B or P and they share two or more N, O or C neighbours. A bond is listed as broken or made only if their distance also changes by over 0.5 Å, and a metal's contacts with metals, Si or Ge aren't listed.", "stablest_charge_at_mid-gap": {"r²SCAN": "+3", "r²SCAN+rVV10": "+3", "PBEsol": "+3", "HSE06": "+3", "DD-PBE0": "+3"}, "its_mean_energy_of_solution_eV": {"from_its_crystal": {"r²SCAN": -3.44, "r²SCAN+rVV10": -3.51, "PBEsol": -2.79}, "from_the_free_atom": {"r²SCAN": -8.08, "r²SCAN+rVV10": -8.39, "PBEsol": -8.62, "HSE06": -7.99, "DD-PBE0": -8.25}}, "references'_moments_μB": {"the_free_atom": {"r²SCAN": 4.0, "r²SCAN+rVV10": 4.0, "PBEsol": 4.0, "HSE06": 2.0, "DD-PBE0": 2.0}}, "methods_agree_on": {"the_sign_from_its_crystal": true, "the_sign_from_the_free_atom": true}, "by_charge": {"+3": {"mean_from_its_crystal_eV": {"r²SCAN": -3.44, "r²SCAN+rVV10": -3.51, "PBEsol": -2.79}, "mean_from_the_free_atom_eV": {"r²SCAN": -8.08, "r²SCAN+rVV10": -8.39, "PBEsol": -8.62, "HSE06": -7.99, "DD-PBE0": -8.25}, "r²SCAN_lowest_sites": {"cell 1": {"from_its_crystal_eV": -3.42, "the_same_in_VASP_6.6.1_eV": -3.36, "charge_correction_in_that_eV": 2.21, "film's_bonds_changed": {"broken": {"Ti–O": 3}, "made": {"Ti–O": 3}}, "neighbours_Å": "O 1.78, O 1.90, O 1.98, O 1.99, O 2.02, O 2.35", "guest's_Bader_charge_e": 2.29, "cell's_moment_μB": 1.0, "guest's_Hirshfeld_moment_μB": 0.19, "atoms_within_3.6_Å_of_the_guest_xyz": "O -1.76 -0.24 0.08; O 0.40 -0.59 1.76; O 0.14 1.88 0.58; O 0.22 0.70 -1.85; O 0.45 -1.89 -0.55; O 2.35 -0.02 -0.03; Ti 2.17 -1.86 0.25; Ti -0.12 2.60 -1.23; Ti -2.95 0.23 1.35; Ti 0.23 0.39 3.23; O -1.89 2.53 -1.30; Ti -0.74 -2.93 -1.59; Si 0.97 3.02 1.50; O -1.90 0.74 2.89"}, "cell 2": {"from_its_crystal_eV": -3.45, "charge_correction_in_that_eV": 1.78, "film's_bonds_changed": {"broken": {"Ti–O": 1}, "made": {"Ti–O": 4}}, "neighbours_Å": "O 1.80, O 2.06, O 2.09, O 2.15, O 2.30, O 2.56", "guest's_Bader_charge_e": 2.06, "cell's_moment_μB": 1.0, "guest's_Hirshfeld_moment_μB": 0.8, "highest_filled_level": {"over_the_film's_valence_edge_eV": 1.17, "share_on_the_guest": 0.72}, "atoms_within_3.6_Å_of_the_guest_xyz": "O -0.07 1.16 -1.37; O 0.11 -1.91 -0.75; O -1.83 -0.92 0.41; O 0.02 -0.71 2.03; O 0.43 1.74 1.44; O 2.20 -0.54 -1.19; Si -1.56 -1.20 2.01; Si 1.53 -2.00 -1.53; Ti -1.77 -2.20 -1.15; Ti 1.27 0.60 2.79; Ti 0.35 2.84 -1.97; Si 0.09 3.32 1.10; O 2.76 -0.14 2.18"}}}}, "charges_with_no_value": {"0": "In r²SCAN an electron lies in the film, away from the guest, in most or all of the cells.", "+1": "In r²SCAN an electron lies in the film, away from the guest, in most or all of the cells.", "+2": "In r²SCAN an electron lies in the film, away from the guest, in most or all of the cells."}, "doubts": ["The cells are too small for a higher charge, which may be stabler.", "Some of these results are doubtful; see the notes after them."], "notes_on_the_results": {"doubts": ["At charge +3 in cell 1, in r²SCAN and r²SCAN+rVV10, an electron lies in the film, away from the guest.", "At charge +3 in cell 1, in PBEsol, HSE06 and DD-PBE0, much of the spin lies in the film, away from the guest."]}, "run_times": ["relaxations with a learned potential, and not DFT, 16 runs (109 atoms): 5 to 22 s each on one shared H100.", "relaxations at each charge, in r²SCAN at the searches' cutoff, in our DFT code, 2 runs (109 atoms): 71 to 123 s each on one H100.", "single points in r²SCAN, then r²SCAN+rVV10, then PBEsol, with the search for lower states, in our DFT code, 4 runs (108 to 109 atoms): 96 to 276 s each on 8 vCPUs (AMD EPYC, AMD EPYC 9755).", "single points in HSE06, then DD-PBE0, with the search for lower states, in our DFT code, 2 runs (108 atoms): 19 to 23 s each on one H200.", "relaxations of the film with the guest taken out, in r²SCAN at the searches' cutoff, in our DFT code, 2 runs (108 atoms): 130 to 154 s each on 4 vCPUs (AMD EPYC 9755).", "single points in r²SCAN, with the search for lower states, in our DFT code, 2 runs (108 atoms): 89 to 132 s each on 8 vCPUs (AMD EPYC 9755).", "single points in HSE06, then DD-PBE0, with the search for lower states, in our DFT code, 2 runs (109 atoms): 29 to 31 s each on one H100.", "relaxations at each charge, in r²SCAN at the searches' cutoff, in our DFT code: 2 s on 4 vCPUs (AMD EPYC 9755).", "the free atom in r²SCAN, in our DFT code (1 atoms): 245 s on 8 vCPUs (AMD EPYC).", "the free atom in r²SCAN+rVV10, in our DFT code (1 atoms): 95 s on 8 vCPUs (AMD EPYC).", "the free atom in PBEsol, in our DFT code (1 atoms): 60 s on 8 vCPUs (AMD EPYC).", "the free atom in HSE06, in our DFT code (1 atoms): 80 s on 8 vCPUs (AMD EPYC).", "the free atom in DD-PBE0, in our DFT code (1 atoms): 171 s on 8 vCPUs (AMD EPYC 9755).", "the guest's own crystal, relaxed in r²SCAN, in our DFT code (2 atoms): 14 s on 8 vCPUs (AMD EPYC).", "the guest's own crystal, relaxed in r²SCAN+rVV10, in our DFT code (2 atoms): 18 s on 8 vCPUs (AMD EPYC).", "the guest's own crystal, relaxed in PBEsol, in our DFT code (2 atoms): 10 s on 8 vCPUs (AMD EPYC)."]}